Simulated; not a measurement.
{"formula": "NaBH4", "space_group": "P4_2/nmc", "property": "relaxed structure and ground state", "method": {"name": "SCAN", "program": "VASP 6.6.1", "in_general": "The crystal is relaxed with density functional theory in VASP, a plane-wave PAW code, using SCAN, a meta-GGA functional, with spin. DFT starts from a learned potential's guess (PET-MAD or PET-OMat) where that lies near the starting structure, and from the starting structure too where the guess goes far. A few collinear magnetic orders are tried wherever a moment survives, and the relaxation keeps the starting symmetry unless such an order lowers it. All this is at 0 K, for perfectly ordered crystals, without zero-point energy, spin–orbit coupling, a Hubbard U or long-range dispersion forces. VASP gives the energies, forces and stresses, and our own optimiser moves the atoms and the cell, with the stress corrected for the finite cutoff.", "caveats": ["At room temperature it is cubic, with its BH₄ ions oriented at random. This is the ordered tetragonal form that it takes when cold."]}, "structure": {"origin_choice": 2, "cell": {"a": 4.264, "c": 5.762}, "sites": [["Na", "2a", 0.75, 0.25, 0.75], ["B", "2b", 0.75, 0.25, 0.25], ["H", "8g", 0.25, 0.5163, 0.6289]], "relaxed_in": "SCAN", "starting_structure": "a calculated one from the Materials Project", "before_relaxation": {"space_group": "P4_2/nmc", "origin_choice": 2, "cell": {"a": 4.276, "c": 5.799}, "sites": [["Na", "2a", 0.75, 0.25, 0.75], ["B", "2b", 0.75, 0.25, 0.25], ["H", "8g", 0.25, 0.5168, 0.6293]]}}, "values": {"volume_Å3_per_atom": 8.73, "density_g_per_cm3": 1.2, "formation_energy_eV_per_atom": -0.398, "band_gap_eV": 6.78, "least_direct_gap_eV": 6.83, "magnetic_order": "none"}, "notes_on_the_results": {"notes": ["Relaxed NaBH₄: space group P4_2/nmc, 12 atoms in the primitive cell, 8.73 Å³ per atom, 1.20 g/cm³", "Neighbours: Na has 12 H (4 at 2.40 and 8 at 2.51 Å). B has 4 H at 1.22 Å. H has 1 B at 1.22 Å and 3 Na (1 at 2.40 and 2 at 2.51 Å).", "Formation energy: −0.398 eV per atom, from bcc Na (space group Im-3m), α-rhombohedral B (space group R-3m) and H₂ molecules.", "Magnetism: no moments survive from a start with parallel spins.", "Band gap (SCAN): 6.78 eV, indirect, from Γ to a point near k = (0, 0, 0.2). At their nearest, the two edges' k-points lie 0.22 Å⁻¹ apart. The least direct gap is 6.83 eV, at a point near k = (0, 0, 0.16). Here k is in the reciprocal axes of the conventional cell."]}, "run_times": {"this_calculation": ["VASP, SCAN single point (12 atoms, 54 k-points, spin-polarised, light settings): 2.3 min on 4 vCPUs (AMD EPYC).", "The learned potential PET-OMat, finite-difference Hessian to precondition DFT's relaxation, 2 runs (12 atoms): 11 to 12 s each on 4 vCPUs (AMD EPYC).", "VASP, SCAN relaxation, 2 runs (12 atoms): 4.2 min (245 k-points, 3 steps) and 5.5 min (54 k-points, 4 steps) on 4 vCPUs (AMD EPYC).", "VASP, SCAN single point with band energies (12 atoms, 96 k-points, bands at 98 k-points): 4.6 min on 4 vCPUs (AMD EPYC).", "Together these used 68 vCPU-minutes."]}}